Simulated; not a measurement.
{"formula": "Zr3FeAl3Sn2", "space_group": "P-62m", "property": "Bader charges", "method": {"name": "r²SCAN, with Bader's analysis of the density", "program": "our DFT code", "known_error": "In our tests on over 100 crystals, our DFT code's and VASP's mean charges of an element differed by 0.01 e in the median, and by about 0.3 e at most, in perchlorates, where our DFT code's match a calculation with all the electrons."}, "notes": ["A Bader charge is not an oxidation state: in a salt it's usually smaller, and in an alloy it also counts how the atoms share the space.", "Our own script averages the atoms' charges, and gives any maximum of the density on a bond between two like atoms of a non-metal or metalloid to those atoms.", "Electrons between the atoms, as in an electride, count as an atom's unless the density has a maximum there.", "The values leave out spin–orbit coupling.", "The remaining notes are on the crystal's structure and ground state.", "r²SCAN puts the magnetic metals Cr, Fe and Co too low in energy beside many of their compounds, so one that has been made can seem unstable, most of all where that element is among its competing phases.", "r²SCAN can give a metal moments that are too large, or that the real one lacks, and can choose the wrong order."], "structure": {"cell": {"a": 7.003, "c": 4.036}, "sites": [["Zr", "3f", 0.37, 0, 0], ["Fe", "1a", 0, 0, 0], ["Al", "3g", 0.7762, 0, 0.5], ["Sn", "2d", "1/3", "2/3", 0.5]], "relaxed_in": "r²SCAN", "starting_structure": "a calculated one from the Alexandria database"}, "values": {"mean_charges_e": {"Zr": 1.29, "Fe": -2.86, "Al": 0.99, "Sn": -1.99}, "mean_basin_volumes_Å3": {"Zr": 16.3, "Fe": 24.2, "Al": 11.7, "Sn": 31.6}}, "ground_state": {"method": "r²SCAN", "program": "our DFT code", "energy_above_hull_meV_per_atom": 94, "magnetic_order": "antiferromagnetic"}, "run_times": {"this_property": ["Our DFT code, r²SCAN single point with Bader charges (18 atoms, 288 k-points, spin-polarised): 2.6 min on 16 vCPUs (Intel Xeon)."]}}